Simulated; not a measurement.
{"formula": "TlTiSbO6", "space_group": "P312", "property": "spin–orbit splittings at the band edges", "method": {"name": "r²SCAN with spin–orbit coupling", "program": "dft", "known_error": "In our tests on 11 semiconductors with no atom heavier than tellurium, r²SCAN's split-off energies were typically 5% under the measured ones (in Carrier and Wei, arXiv:cond-mat/0403409), while its gaps are usually too narrow, and its spin splittings have had only one test against measurement (Sakano et al., arXiv:1205.3005)."}, "notes": ["The bands, and so the gap, were made self-consistent with spin–orbit coupling, with no atom moved.", "Coordinates of k are in the reciprocal axes of the conventional cell.", "The remaining notes are on the crystal's structure and ground state.", "The gap in r²SCAN is typically 20 to 30% too narrow, by our tests."], "values": {"r²SCAN_gap_without_the_coupling_eV": 2.03, "r²SCAN_gap_with_the_coupling_eV": 2.04, "valence_top_at": "near k = (0.33, 0, 0)", "conduction_bottom_at": "Γ", "valence_spin_splitting_meV": 0, "conduction_spin_splitting_meV": 0, "conduction_spin_splitting_coefficient_α_eV_Å": "under 0.05"}, "structure": {"cell": {"a": 5.209, "c": 4.699}, "sites": [["Tl", "1a", 0, 0, 0], ["Ti", "1d", "1/3", "2/3", 0.5], ["Sb", "1f", "2/3", "1/3", 0.5], ["O", "6l", 0.0026, 0.3645, 0.2746]], "relaxed_in": "r²SCAN", "starting_structure": "a calculated one, made by putting other elements into a structure from the Materials Project or the Crystallography Open Database and relaxing it with the learned potential PET-OMat"}, "ground_state": {"method": "r²SCAN", "program": "dft", "energy_above_hull_meV_per_atom": 31, "magnetic_order": "none"}, "notes_on_the_results": {"notes": ["Without the coupling, neither edge is a threefold level that lies clear of the other bands, so no split-off energy is given.", "Spins at the valence edge: the band's two branches lie within 1 meV of each other. The edge is a valley away from the k-points at which time reversal makes them meet, so it has no linear coefficient.", "Spins at the conduction edge: the band's two branches lie within 1 meV of each other. Near Γ they have no splitting that is linear in k, or one with a coefficient under 0.05 eV Å. The fit gives about 0.008, which is too small to be resolved here."]}, "run_times": {"this_property": ["r²SCAN+SOC single point with band energies (9 atoms, 96 k-points, with a search for the band edges over many further k-points): 6 s on 16 vCPUs (AMD EPYC)."]}}